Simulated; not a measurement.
{"formula": "Ba2ZnSi3", "space_group": "Fmmm", "property": "plasma frequency and Fermi velocity", "method": {"name": "r²SCAN", "program": "The DFT code and BoltzTraP2 26.3.1", "known_error": "In our tests on 28 metals, its plasma frequencies missed the measured ones by 13% in the median and were mostly too high, most of all in the magnets Fe and FeSn, at 1.7 and 2.6 times the measured."}, "notes": ["BoltzTraP2 interpolated the bands from 129 irreducible k-points. The sums over the Fermi surface are at 300 K, without spin–orbit coupling. The plasma frequency is Drude's, unscreened. All electrons are taken to have one mean free path λ, which isn't calculated. Correlations that make electrons heavier are left out."], "values": {"plasma_frequency_eV": 2.62, "rms_fermi_velocity_1e5_m_per_s": 3.65, "resistivity_times_mean_free_path_1e-16_ohm_m2": 28.2, "lowest_plasma_frequency_eV": 1.54, "highest_plasma_frequency_eV": 3.19, "resistivity_times_mean_free_path_along_best_axis_1e-16_ohm_m2": 19.7, "resistivity_times_mean_free_path_along_worst_axis_1e-16_ohm_m2": 77.7}, "structure": {"cell": {"a": 8.361, "b": 10.253, "c": 14.467}, "sites": [["Ba", "8f", 0.25, 0.25, 0.25], ["Ba", "8h", 0, 0.2428, 0], ["Zn", "8i", 0, 0, 0.334], ["Si", "8i", 0, 0, 0.1653], ["Si", "16n", 0.2492, 0, 0.0826]], "relaxed_in": "r²SCAN", "starting_structure": "a calculated one, made by putting other elements into a structure from the Materials Project or the Crystallography Open Database and relaxing it with the learned potential PET-OMat"}, "ground_state": {"method": "r²SCAN", "program": "dft", "energy_above_hull_meV_per_atom": 0, "magnetic_order": "none"}, "notes_on_the_results": {"notes": ["The plasma frequency is 3.19 eV along a, 2.85 along c and 1.54 along b, with a root mean square of 2.62. On their own k-mesh, these sums have 0.51 states per eV and atom at the Fermi level.", "The resistivity times λ is 19.7 × 10⁻¹⁶ Ω m² along a, 23.5 along c and 77.7 along b, with a harmonic mean of 28.2."]}, "run_times": {"this_property": ["r²SCAN single point with band energies, 3 runs (12 atoms, 144 k-points): from 12 s (bands at 48 k-points) to 24 s (bands at 129 k-points) on 16 vCPUs (AMD EPYC), summing to 57 s.", "BoltzTraP2, band interpolation and Boltzmann transport, 2 runs (12 atoms, 5 bands): 2 s (48 irreducible k-points) and 2 s (129 irreducible k-points) on 4 vCPUs (Intel Xeon).", "Together these used 15 vCPU-minutes."]}}